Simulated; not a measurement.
{"formula": "LaMg11Al", "space_group": "C2/m", "property": "relaxed structure and formation energy", "method": {"name": "r²SCAN", "program": "dft", "known_error": "On alloys and other crystals with few anions or none in our tests, it missed measured formation enthalpies by 0.05 eV per atom and volumes by 1.5% on average. Its competing phases and elements may have used any of our builds. Put on one zero, their energies agreed within 0.13 meV per atom in nine of ten, but about one magnetic run in fifty ended in another state."}, "notes": ["A learned potential took the relaxation's first steps, and DFT finished it. No distortion of lower symmetry was looked for, except any that an order of spins or orbitals brings, so the crystal may be unstable against one.", "The hull is built from a list of measured and predicted phases of these elements, in the same method. Most of those were relaxed by a learned potential and then loosely by DFT, which in a few left the potential's cell as it was.", "The states at the Fermi level are averaged over about 0.1 eV.", "A label such as Mg1 counts that element's sites, in the structure's order.", "The formation energy is relative to double hcp La, hcp Mg and fcc Al.", "Our list of phases has no other structure of this formula, so none was compared.", "The relaxed crystal is itself among the listed phases, one from the Materials Project."], "values": {"formation_energy_eV_per_atom": -0.085, "energy_above_hull_meV_per_atom": 12, "cohesive_energy_eV_per_atom": 2.11, "band_gap_eV": 0.0, "states_at_fermi_level_per_eV_per_atom": 0.37, "unenhanced_sommerfeld_coefficient_mJ_per_K2_per_mol_of_atoms": 0.88, "density_g_per_cm3": 2.36, "volume_Å3_per_atom": 23.43, "magnetic_order": "none", "dimensions_of_bonding": 3, "is_polar": false, "nearest_neighbours_Å": {"Mg–Al": 2.92, "Mg–Mg": 2.92, "La–Mg": 3.6}, "neighbours": {"La": "18 Mg at 3.60 to 3.91 Å and 2 Al at 3.89 Å", "Mg1": "2 Al at 2.92 Å, 8 Mg (4 at 2.95 and 4 at 3.10 Å) and 2 La at 3.87 Å [icosahedron]", "Mg2": "10 Mg at 2.92 to 3.16 Å and 2 La at 3.91 Å [icosahedron]", "Mg3": "1 Al at 2.92 Å, 9 Mg at 2.95 to 3.35 Å and 2 La at 3.64 and 3.66 Å [distorted icosahedron]", "Mg4": "12 Mg at 3.02 to 3.65 Å, 1 Al at 3.09 Å and 1 La at 3.60 Å", "Al": "10 Mg (6 at 2.92 and 4 at 3.09 Å) and 2 La at 3.89 Å [icosahedron]"}, "lowest_mixture_of_other_formulas": [{"formula": "LaMg12", "space_group": "I4/mmm", "share_of_atoms": 0.5, "formation_energy_eV_per_atom": -0.069, "structure_is_from": "the Materials Project"}, {"formula": "Mg", "share_of_atoms": 0.385}, {"formula": "LaAl2", "space_group": "Fd-3m", "share_of_atoms": 0.115, "formation_energy_eV_per_atom": -0.541, "structure_is_from": "the Materials Project"}], "energy_above_that_mixture_meV_per_atom": 12}, "structure": {"cell": {"a": 5.833, "b": 14.522, "c": 7.744, "beta": 111.8}, "sites": [["La", "2a", 0, 0, 0], ["Mg", "2c", 0, 0, 0.5], ["Mg", "4e", 0.25, 0.25, 0], ["Mg", "8j", 0.1054, 0.3941, 0.2176], ["Mg", "8j", 0.1805, 0.1743, 0.3564], ["Al", "2d", 0, 0.5, 0.5]], "relaxed_in": "r²SCAN", "before_relaxation": {"source": "a calculated one from the Materials Project", "space_group": "C2/m", "cell": {"a": 6.014, "b": 14.434, "c": 7.688, "beta": 112.49}, "sites": [["La", "2a", 0, 0, 0], ["Mg", "2c", 0, 0, 0.5], ["Mg", "4e", 0.25, 0.25, 0], ["Mg", "8j", 0.107, 0.3938, 0.2177], ["Mg", "8j", 0.1773, 0.1731, 0.3524], ["Al", "2d", 0, 0.5, 0.5]]}}, "notes_on_the_results": {"notes": ["No moments survive from a start with parallel spins."]}, "run_times": {"relaxation_and_ground_state": ["The learned potential PET-MAD, first guess at the structure, which DFT may not use (13 atoms): 12 s on 4 vCPUs (AMD EPYC).", "r²SCAN single point, 2 runs (13 atoms): 15 s (120 k-points, light settings) and 18 s (36 k-points, spin-polarised) on 4 vCPUs (AMD EPYC).", "r²SCAN single point, 2 runs (13 atoms): 10 s (120 k-points, spin-polarised, light settings) and 11 s (375 k-points) on 16 vCPUs (AMD EPYC).", "r²SCAN relaxation, 2 runs (13 atoms): 14 s (160 k-points, 5 steps) and 20 s (375 k-points, 4 steps) on 16 vCPUs (AMD EPYC).", "r²SCAN single point with band energies (13 atoms, 192 k-points, bands at 243 k-points): 19 s on 16 vCPUs (AMD EPYC).", "Together these used 23 vCPU-minutes."]}}